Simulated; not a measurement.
{"formula": "UBrF2", "space_group": "Cmcm", "property": "band gap", "method": {"name": "HSE06, without phonons or spin–orbit coupling", "program": "dft", "known_error": "We have no test on such magnets, and in our tests on four magnetic dioxides of actinides HSE06 missed the measured gap by 0.3 eV on average."}, "notes": ["The least direct gap is taken within one spin.", "Spin–orbit coupling, which is left out, splits a partly filled f shell, and may change this gap markedly.", "Coordinates of k are in the reciprocal axes of the conventional cell.", "The remaining notes are on the crystal's structure and ground state.", "The ground state's moments on uranium are the spins alone, without the orbital moments that spin–orbit coupling brings. The real moments on uranium, and their order, may be quite different, or they may vanish.", "r²SCAN+U can choose the wrong magnetic order, or give one to a crystal that really has none."], "caution": "Some of these results are doubtful; see the notes after them.", "values": {"band_gap_eV": 3.26, "gap_type": "indirect", "valence_top_at": "zone-boundary point k = (0, 1, 0)", "conduction_bottom_at": "Γ", "least_direct_gap_eV": 3.29, "least_direct_gap_at": "Γ", "band_gap_with_spin_orbit_eV": null, "sizes_of_the_largest_moments_within_atomic_spheres_μB": {"U": 2.57}}, "structure": {"cell": {"a": 4.02, "b": 10.934, "c": 7.226}, "sites": [["U", "4c", 0, 0.2239, 0.25], ["Br", "4c", 0, 0.946, 0.25], ["F", "8f", 0, 0.3158, 0.5655]], "relaxed_in": "r²SCAN+U (U = 1 eV on uranium)", "starting_structure": "a calculated one from the Alexandria database"}, "ground_state": {"method": "r²SCAN+U", "program": "dft", "energy_above_hull_meV_per_atom": 12, "band_gap_eV": 2.19, "band_gap_with_spin_orbit_eV": 2.07, "magnetic_order": "ferromagnetic", "kind_of_order_is_decided_in_this_method": false}, "notes_on_the_results": {"notes": ["Both edges belong to the majority spin.", "HSE06's state is the lower of two that were found with the d or f orbitals filled differently, by 5 meV per atom.", "HSE06 with spin–orbit coupling isn't set up here for magnets. The change that the coupling makes in r²SCAN+U would leave a gap of 3.14 eV, but what it does to this partly filled shell there needn't hold in HSE06.", "The remaining notes are on the crystal's structure and ground state.", "The magnetic order is undecided, since the lowest states are too close to rank with confidence.", "The gap depends on the order: in r²SCAN+U and on the same k-points, another state, with opposed spins and no net moment, has a gap that is 0.09 eV wider."]}, "run_times": {"this_property": ["HSE06 single point with band energies, 2 runs (8 atoms, 48 k-points, bands at 1 k-point, spin-polarised): 71 to 72 s each on 16 vCPUs (Intel Xeon).", "PBEsol+U single point, 2 runs (8 atoms, 24 k-points, spin-polarised): 11 to 19 s each on 4 vCPUs (Intel Xeon).", "PBEsol+U search for the lowest filling of the orbitals (8 atoms, 24 k-points, spin-polarised, light settings): 13 s on 4 vCPUs (Intel Xeon).", "Together these used 41 vCPU-minutes."]}}